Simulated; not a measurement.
{"formula": "SrS", "space_group": "Fm-3m", "property": "point defect", "of": {"defect": "Y on Sr's site"}, "method": {"name": "HSE06 supercell at one k-point, with the atoms held where r²SCAN+rVV10 left them after a search in PBEsol, and corrected for its size", "program": "VASP 6.6.1, with our DFT code for the band gap and the permittivities, and pydefect 0.10.1 for the correction", "known_error": "Twenty donors' levels were 0.13 eV from measured ones on average, but the eight deeper than 0.1 eV were 0.3 off and the worst 1.2."}, "notes": ["Charges from +1 to −3 were calculated, in a supercell of 54 atoms whose images lie 12.8 Å apart. There, at one mean-value k-point, away from Γ, VASP relaxed 18 defect structures with PBEsol, and then, with r²SCAN+rVV10, the best at each charge that the defect held. A relaxation stops, often at its first step in the second functional, once it is predicted to gain under 4 meV more in the first or 8 meV in the second, and that gain is counted. One that runs out of steps may have up to 50 meV left. The size correction (after Kumagai and Oba) uses a static permittivity of 10.2.", "Only the nearest neighbours are listed, so longer bonds may be left out.", "The remaining notes are on the crystal's structure and ground state.", "The gap in r²SCAN+rVV10 is typically 20 to 30% too narrow, by our tests."], "caution": "Some of these results are doubtful; see the notes after them.", "structure": {"cell": {"a": 6.016}, "sites": [["Sr", "4a", 0, 0, 0], ["S", "4b", 0.5, 0.5, 0.5]], "relaxed_in": "r²SCAN+rVV10", "starting_structure": "a measured one from the Crystallography Open Database"}, "values": {"host_band_gap_eV": 3.45, "stable_charges": [1, 0], "further_charges_may_be_stable": true, "transition_levels": [{"charges": "+1/0", "above_valence_band_eV": 3.39, "below_conduction_band_eV": 0.05, "kind": "shallow donor"}]}, "ground_state": {"method": "r²SCAN+rVV10", "program": "our DFT code", "energy_above_hull_meV_per_atom": 0, "magnetic_order": "none"}, "notes_on_the_results": {"notes": ["VASP then ran HSE06 on three of the defect's structures and on the perfect cell, with the atoms held. Those are the states that were stable in r²SCAN or might become so, and the hybrid hasn't tested any other charge. The valence-band top is the perfect cell's highest level, moved by r²SCAN's step from its k-point to the true top, and the gap of 3.4 eV is HSE06's by our DFT code.", "As the Fermi level rises through the gap, the defect's charge goes from +1 to 0. (+1/0) is shallow: no deeper state of its electron was found, and a hydrogen-like model with a calculated band mass of 0.41 free-electron masses binds it by roughly 0.053 eV. No negative state was found to be stable in the gap (but no starting structure put a second electron into the first one's distortion).", "Counting from the valence-band top, the study from r²SCAN+rVV10's energies, in the same gap, has (+1/0) at 3.39 eV. That study's energy at a charge of 0 isn't plain r²SCAN's, whose self-interaction tends to spread a carrier. The trapped electron's energy is taken from its orbital, as calculated in the same structure without that carrier.", "At a charge of +1, it has 6 S at 2.82 Å, where Sr had 6 S at 3.01 Å.", "At a charge of −1 the extra electrons spread widely from each of the search's usual starting structures that settled in PBEsol, whose conduction band lies too low. So three distorted starting structures were relaxed again at a k-point where that band lies 0.28 eV higher. None gave a settled structure with those electrons localised in the gap. A DX centre isn't ruled out.", "A shallow level's depth isn't the hybrid's own, since the model takes its mass and permittivity from the study in r²SCAN. HSE06 often makes so wide a gap too narrow, by a few tenths of an eV or, in the widest, by over 2 eV, so levels may lie further from one edge or both than is given, and one just inside the true gap may be missed."]}, "run_times": {"this_property": ["Our DFT code, r²SCAN single point, 2 runs (2 atoms): 4 s (9×9×9 k-mesh) and 6 s (6×6×6 k-mesh) on 4 vCPUs (AMD EPYC).", "Our DFT code, r²SCAN single point with band energies, 3 runs (2 atoms): from 4 s (6×6×6 k-mesh, bands at 46 k-points) to 4 s (7×7×7 k-mesh, bands at 4 k-points) on 4 vCPUs (AMD EPYC), summing to 12 s.", "Our DFT code, HSE06 single point (2 atoms, 6×6×6 k-mesh): 4 s on 16 vCPUs (AMD EPYC).", "Our DFT code, r²SCAN DFPT Γ-point phonons, permittivity and Born charges with their ground state (2 atoms, 6×6×6 k-mesh, further k-points of its own for the field's response): 7 s on 4 vCPUs (AMD EPYC).", "pydefect, finite-size charge corrections, 25 runs: 2 to 3 s each on 4 vCPUs, summing to 67 s.", "Its runs, timed or not, include those on the perfect crystal, and the semilocal search for the defect's structures."]}}